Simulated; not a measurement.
{"series": "exchange with a surface group, as the face changes (reaction: Mg(C₅H₅)₂(g) + H* → MgC₅H₅* + C₅H₆(g); crystal: InN; cover of the other sites: H)", "what_changes": "the face", "about": "These values are gathered from the members' own records, and the series may have further members that aren't given here. A pair of members is compared in the methods that have both. The methods disagree on it if two put it in opposite orders, each by more than any stated margin, and it's otherwise too close to tell if one is within that margin. Signs are counted likewise. A percentage is null where the mean size is within the margin. Agreement between methods doesn't show that they're right.", "quantities": [{"quantity": "the barrier from the lowest earlier minimum on the surface to the saddle, in eV", "methods_and_checks": ["Plane-wave PAW DFT on slabs in the DFT code, with no zero-point terms. A learned potential proposed the structures, r²SCAN+rVV10 converged them, and any other method is a single point on those. This sort of step hasn't been checked against measurements. Where 17 of our saddles' energies from the gas were set against experiments, mostly for small molecules on silicon and metals, r²SCAN+rVV10 was off by 0.38 eV on average (70% of their mean size), and too low in 16. On the same structures the error was 0.30 eV (55%) in rev-vdW-DF2, 0.28 eV (51%) in RPBE. RPBE has no dispersion term, so can put a state that dispersion binds, as it does a large adsorbed molecule, far too high. The methods' agreement is therefore also counted without it."], "members": [{"member": "(000-1), at a surface N atom, with one top atom in four uncovered", "note": "Its own record lists a doubt. Its saddle is very loose, or another motion's.", "r²SCAN+rVV10": 1.44, "HSE06-D3(BJ)": 1.54, "rev-vdW-DF2": 1.27, "RPBE": 1.16}, {"member": "(0001), at a surface In atom, with one top atom in four uncovered", "r²SCAN+rVV10": 1.27, "HSE06-D3(BJ)": 1.37, "rev-vdW-DF2": 1.1, "RPBE": 1.52}, {"member": "(0001)-2×2 with N adatoms, at a surface N adatom", "note": "Only a later part of the step has a saddle."}], "agreement": {"margin": 0.03, "all methods but RPBE": {"on_each_member's_sign": {"agree": 2, "disagree": 0}, "on_each_pair's_order": {"agree": 1, "disagree": 0}}, "all methods": {"on_each_member's_sign": {"agree": 2, "disagree": 0}, "on_each_pair's_order": {"agree": 0, "disagree": 1}}, "HSE06-D3(BJ) against r²SCAN+rVV10": {"on_each_member's_sign": {"agree": 2, "disagree": 0}, "on_each_pair's_order": {"agree": 1, "disagree": 0}, "mean_difference": 0.1, "mean_absolute_difference_as_percent_of_the_mean_size": 7.4, "mean_absolute_difference_in_changes_between_members_as_percent_of_their_mean_size": 0.0}, "rev-vdW-DF2 against r²SCAN+rVV10": {"on_each_member's_sign": {"agree": 2, "disagree": 0}, "on_each_pair's_order": {"agree": 1, "disagree": 0}, "mean_difference": -0.17, "mean_absolute_difference_as_percent_of_the_mean_size": 12.5, "mean_absolute_difference_in_changes_between_members_as_percent_of_their_mean_size": 0.0}, "RPBE against r²SCAN+rVV10": {"on_each_member's_sign": {"agree": 2, "disagree": 0}, "on_each_pair's_order": {"agree": 0, "disagree": 1}, "mean_difference": -0.015, "mean_absolute_difference_as_percent_of_the_mean_size": 19.6, "mean_absolute_difference_in_changes_between_members_as_percent_of_their_mean_size": 311.8}}}, {"quantity": "the largest rise on the whole way from the reactants to the products, any desorption included, in eV", "methods_and_checks": ["Plane-wave PAW DFT on slabs in the DFT code, with no zero-point terms. A learned potential proposed the structures, r²SCAN+rVV10 converged them, and any other method is a single point on those. This sort of step hasn't been checked against measurements. Where 17 of our saddles' energies from the gas were set against experiments, mostly for small molecules on silicon and metals, r²SCAN+rVV10 was off by 0.38 eV on average (70% of their mean size), and too low in 16. On the same structures the error was 0.30 eV (55%) in rev-vdW-DF2, 0.28 eV (51%) in RPBE. RPBE has no dispersion term, so can put a state that dispersion binds, as it does a large adsorbed molecule, far too high. The methods' agreement is therefore also counted without it."], "members": [{"member": "(000-1), at a surface N atom, with one top atom in four uncovered", "note": "Its own record lists a doubt. Its saddle is very loose, or another motion's.", "r²SCAN+rVV10": 1.44, "HSE06-D3(BJ)": 1.54, "rev-vdW-DF2": 1.27, "RPBE": 1.45}, {"member": "(0001), at a surface In atom, with one top atom in four uncovered", "r²SCAN+rVV10": 1.27, "HSE06-D3(BJ)": 1.37, "rev-vdW-DF2": 1.1, "RPBE": 1.63}, {"member": "(0001)-2×2 with N adatoms, at a surface N adatom", "note": "Only a later part of the step has a saddle."}], "agreement": {"margin": 0.03, "all methods but RPBE": {"on_each_member's_sign": {"agree": 2, "disagree": 0}, "on_each_pair's_order": {"agree": 1, "disagree": 0}}, "all methods": {"on_each_member's_sign": {"agree": 2, "disagree": 0}, "on_each_pair's_order": {"agree": 0, "disagree": 1}}, "HSE06-D3(BJ) against r²SCAN+rVV10": {"on_each_member's_sign": {"agree": 2, "disagree": 0}, "on_each_pair's_order": {"agree": 1, "disagree": 0}, "mean_difference": 0.1, "mean_absolute_difference_as_percent_of_the_mean_size": 7.4, "mean_absolute_difference_in_changes_between_members_as_percent_of_their_mean_size": 0.0}, "rev-vdW-DF2 against r²SCAN+rVV10": {"on_each_member's_sign": {"agree": 2, "disagree": 0}, "on_each_pair's_order": {"agree": 1, "disagree": 0}, "mean_difference": -0.17, "mean_absolute_difference_as_percent_of_the_mean_size": 12.5, "mean_absolute_difference_in_changes_between_members_as_percent_of_their_mean_size": 0.0}, "RPBE against r²SCAN+rVV10": {"on_each_member's_sign": {"agree": 2, "disagree": 0}, "on_each_pair's_order": {"agree": 0, "disagree": 1}, "mean_difference": 0.185, "mean_absolute_difference_as_percent_of_the_mean_size": 13.7, "mean_absolute_difference_in_changes_between_members_as_percent_of_their_mean_size": 205.9}}}, {"quantity": "the saddle's energy from the gas, in eV", "methods_and_checks": ["Plane-wave PAW DFT on slabs in the DFT code, with no zero-point terms. A learned potential proposed the structures, r²SCAN+rVV10 converged them, and any other method is a single point on those. This sort of step hasn't been checked against measurements. Where 17 of our saddles' energies from the gas were set against experiments, mostly for small molecules on silicon and metals, r²SCAN+rVV10 was off by 0.38 eV on average (70% of their mean size), and too low in 16. On the same structures the error was 0.30 eV (55%) in rev-vdW-DF2, 0.28 eV (51%) in RPBE. RPBE has no dispersion term, so can put a state that dispersion binds, as it does a large adsorbed molecule, far too high. The methods' agreement is therefore also counted without it."], "members": [{"member": "(000-1), at a surface N atom, with one top atom in four uncovered", "note": "Its own record lists a doubt. Its saddle is very loose, or another motion's.", "r²SCAN+rVV10": 0.33, "HSE06-D3(BJ)": 0.16, "rev-vdW-DF2": 0.33, "RPBE": 1.45}, {"member": "(0001), at a surface In atom, with one top atom in four uncovered", "r²SCAN+rVV10": 0.09, "HSE06-D3(BJ)": -0.19, "rev-vdW-DF2": 0.12, "RPBE": 1.63}, {"member": "(0001)-2×2 with N adatoms, at a surface N adatom", "note": "Only a later part of the step has a saddle."}], "agreement": {"margin": 0.03, "all methods but RPBE": {"on_each_member's_sign": {"agree": 1, "disagree": 1}, "on_each_pair's_order": {"agree": 1, "disagree": 0}}, "all methods": {"on_each_member's_sign": {"agree": 1, "disagree": 1}, "on_each_pair's_order": {"agree": 0, "disagree": 1}}, "HSE06-D3(BJ) against r²SCAN+rVV10": {"on_each_member's_sign": {"agree": 1, "disagree": 1}, "on_each_pair's_order": {"agree": 1, "disagree": 0}, "mean_difference": -0.225, "mean_absolute_difference_as_percent_of_the_mean_size": 107.1, "mean_absolute_difference_in_changes_between_members_as_percent_of_their_mean_size": 45.8}, "rev-vdW-DF2 against r²SCAN+rVV10": {"on_each_member's_sign": {"agree": 2, "disagree": 0}, "on_each_pair's_order": {"agree": 1, "disagree": 0}, "mean_difference": 0.015, "mean_absolute_difference_as_percent_of_the_mean_size": 7.1, "mean_absolute_difference_in_changes_between_members_as_percent_of_their_mean_size": 12.5}, "RPBE against r²SCAN+rVV10": {"on_each_member's_sign": {"agree": 2, "disagree": 0}, "on_each_pair's_order": {"agree": 0, "disagree": 1}, "mean_difference": 1.33, "mean_absolute_difference_as_percent_of_the_mean_size": 633.3, "mean_absolute_difference_in_changes_between_members_as_percent_of_their_mean_size": 175.0}}}, {"quantity": "the adsorption energy, in eV", "methods_and_checks": ["Plane-wave PAW DFT on slabs in the DFT code, with no zero-point terms. A learned potential proposed the structures, r²SCAN+rVV10 converged them, and any other method is a single point on those. This sort of step hasn't been checked against measurements. Where 17 of our saddles' energies from the gas were set against experiments, mostly for small molecules on silicon and metals, r²SCAN+rVV10 was off by 0.38 eV on average (70% of their mean size), and too low in 16. On the same structures the error was 0.30 eV (55%) in rev-vdW-DF2, 0.28 eV (51%) in RPBE. RPBE has no dispersion term, so can put a state that dispersion binds, as it does a large adsorbed molecule, far too high. The methods' agreement is therefore also counted without it."], "members": [{"member": "(000-1), at a surface N atom, with one top atom in four uncovered", "note": "Its own record lists a doubt.", "r²SCAN+rVV10": -1.11, "HSE06-D3(BJ)": -1.38, "rev-vdW-DF2": -0.94, "RPBE": 0.29}, {"member": "(0001), at a surface In atom, with one top atom in four uncovered", "r²SCAN+rVV10": -1.12, "HSE06-D3(BJ)": -1.27, "rev-vdW-DF2": -0.92, "RPBE": 0.11}, {"member": "(0001)-2×2 with N adatoms, at a surface N adatom", "note": "Its own record lists a doubt. In its adsorbed state a bond of the surface's own has already changed. Its path starts with one bond already parted, for which no saddle was located. Its path starts with a bond already parted, so its barrier may be only a later part's.", "r²SCAN+rVV10": -1.2, "HSE06-D3(BJ)": -1.44, "rev-vdW-DF2": -0.96, "RPBE": 0.38}], "agreement": {"margin": 0.03, "all methods but RPBE": {"on_each_member's_sign": {"agree": 3, "disagree": 0}, "on_each_pair's_order": {"agree": 1, "disagree": 0, "too_close_to_tell": 2}}, "all methods": {"on_each_member's_sign": {"agree": 0, "disagree": 3}, "on_each_pair's_order": {"agree": 0, "disagree": 3}}, "HSE06-D3(BJ) against r²SCAN+rVV10": {"on_each_member's_sign": {"agree": 3, "disagree": 0}, "on_each_pair's_order": {"agree": 2, "disagree": 0, "too_close_to_tell": 1}, "mean_difference": -0.22, "mean_absolute_difference_as_percent_of_the_mean_size": 19.2, "mean_absolute_difference_in_changes_between_members_as_percent_of_their_mean_size": 133.3}, "rev-vdW-DF2 against r²SCAN+rVV10": {"on_each_member's_sign": {"agree": 3, "disagree": 0}, "on_each_pair's_order": {"agree": 1, "disagree": 0, "too_close_to_tell": 2}, "mean_difference": 0.203, "mean_absolute_difference_as_percent_of_the_mean_size": 17.8, "mean_absolute_difference_in_changes_between_members_as_percent_of_their_mean_size": 77.8}, "RPBE against r²SCAN+rVV10": {"on_each_member's_sign": {"agree": 0, "disagree": 3}, "on_each_pair's_order": {"agree": 0, "disagree": 2, "too_close_to_tell": 1}, "mean_difference": 1.4, "mean_absolute_difference_as_percent_of_the_mean_size": 122.7, "mean_absolute_difference_in_changes_between_members_as_percent_of_their_mean_size": 388.9}}}, {"quantity": "the reaction energy, in eV", "methods_and_checks": ["Plane-wave PAW DFT on slabs in the DFT code, with no zero-point terms. A learned potential proposed the structures, r²SCAN+rVV10 converged them, and any other method is a single point on those. This sort of step hasn't been checked against measurements. Where 17 of our saddles' energies from the gas were set against experiments, mostly for small molecules on silicon and metals, r²SCAN+rVV10 was off by 0.38 eV on average (70% of their mean size), and too low in 16. On the same structures the error was 0.30 eV (55%) in rev-vdW-DF2, 0.28 eV (51%) in RPBE. RPBE has no dispersion term, so can put a state that dispersion binds, as it does a large adsorbed molecule, far too high. The methods' agreement is therefore also counted without it."], "members": [{"member": "(000-1), at a surface N atom, with one top atom in four uncovered", "note": "Its own record lists a doubt.", "r²SCAN+rVV10": 0.2, "HSE06-D3(BJ)": 0.04, "rev-vdW-DF2": 0.12, "RPBE": 0.46}, {"member": "(0001), at a surface In atom, with one top atom in four uncovered", "r²SCAN+rVV10": 0.06, "HSE06-D3(BJ)": -0.23, "rev-vdW-DF2": -0.05, "RPBE": 0.49}, {"member": "(0001)-2×2 with N adatoms, at a surface N adatom", "note": "Its own record lists a doubt. Its path starts with a bond already parted, so its barrier may be only a later part's.", "r²SCAN+rVV10": 0.75, "HSE06-D3(BJ)": 0.61, "rev-vdW-DF2": 0.6, "RPBE": 0.73}], "agreement": {"margin": 0.03, "all methods but RPBE": {"on_each_member's_sign": {"agree": 2, "disagree": 1}, "on_each_pair's_order": {"agree": 3, "disagree": 0}}, "all methods": {"on_each_member's_sign": {"agree": 2, "disagree": 1}, "on_each_pair's_order": {"agree": 2, "disagree": 0, "too_close_to_tell": 1}}, "HSE06-D3(BJ) against r²SCAN+rVV10": {"on_each_member's_sign": {"agree": 2, "disagree": 1}, "on_each_pair's_order": {"agree": 3, "disagree": 0}, "mean_difference": -0.197, "mean_absolute_difference_as_percent_of_the_mean_size": 58.4, "mean_absolute_difference_in_changes_between_members_as_percent_of_their_mean_size": 21.7}, "rev-vdW-DF2 against r²SCAN+rVV10": {"on_each_member's_sign": {"agree": 2, "disagree": 1}, "on_each_pair's_order": {"agree": 3, "disagree": 0}, "mean_difference": -0.113, "mean_absolute_difference_as_percent_of_the_mean_size": 33.7, "mean_absolute_difference_in_changes_between_members_as_percent_of_their_mean_size": 10.1}, "RPBE against r²SCAN+rVV10": {"on_each_member's_sign": {"agree": 3, "disagree": 0}, "on_each_pair's_order": {"agree": 2, "disagree": 0, "too_close_to_tell": 1}, "mean_difference": 0.223, "mean_absolute_difference_as_percent_of_the_mean_size": 70.3, "mean_absolute_difference_in_changes_between_members_as_percent_of_their_mean_size": 65.2}}}]}